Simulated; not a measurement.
{"formula": "RbCuPdF5", "space_group": "Imma", "property": "magnetic ground state among collinear orders", "method": {"name": "r²SCAN", "program": "dft", "known_error": "On insulators without a U in our tests, it told rightly whether a magnet has a net moment or is an antiferromagnet in 124 of 135, missed measured ordered moments by 0.4 μB on average, and gave an order to 9 of 22 that really have none. Its competing phases and elements may have used one too. Put on one zero, their energies agreed within 0.13 meV per atom in nine of ten, but about one magnetic run in fifty ended in another state."}, "notes": ["The moments are spins alone, and a site's is that within a sphere whose radius is about 0.4 of its atom's shortest bond."], "caution": "Some of these results are doubtful; see the notes after them.", "values": {"magnetic_order": "antiferromagnetic", "kind_of_order_is_decided_in_this_method": true, "net_moment_μB_per_formula_unit": 0.0, "site_moments_μB": {"Cu": [0.75, -0.75]}, "list_of_orders": [{"order": "spins opposed in all of the Cu–Cu pairs at 3.65 Å, none at 6.20 Å and none at 6.28 Å", "energy_meV_per_magnetic_atom": -8.0}, {"order": "the ground state's order (spins opposed in all of the Cu–Cu pairs at 3.65 Å, all at 6.20 Å and half at 6.28 Å)", "energy_meV_per_magnetic_atom": -7.9}, {"order": "spins opposed in all of the Cu–Cu pairs at 3.65 Å, none at 6.20 Å and all at 6.28 Å", "energy_meV_per_magnetic_atom": -7.8}, {"order": "parallel spins", "energy_meV_per_magnetic_atom": 0}]}, "structure": {"cell": {"a": 6.301, "b": 7.245, "c": 10.88}, "sites": [["Rb", "4e", 0, 0.25, 0.5807], ["Cu", "4a", 0, 0, 0], ["Pd", "4c", 0.25, 0.25, 0.25], ["F", "4e", 0, 0.25, 0.9446], ["F", "16j", 0.2444, 0.0584, 0.1208]], "relaxed_in": "r²SCAN", "starting_structure": "a calculated one from the Materials Cloud three-dimensional crystals database, as copied in the data set Massive Atomic Diversity"}, "ground_state": {"method": "r²SCAN", "program": "dft", "energy_above_hull_meV_per_atom": 16}, "notes_on_the_results": {"notes": ["By their coarse meshes of k-points, the list's energies can be several meV off.", "Spins are opposed in all of the Cu–Cu pairs at 3.62 Å. The pairs that F bridges at over 140° are Cu–F–Cu at 3.62 Å (143°), all opposed.", "This is the lowest state found from 12 collinear starts. The list's distances and energies, per Cu, are from rougher runs with fewer k-points, on the structure relaxed from parallel spins. With the two compared states relaxed and with the full k-points, this state lies 16.3 meV per Cu below parallel spins. The order that is lowest in the list has no final run to set against this one, so the pattern of the opposed spins is in doubt. The list leaves out further states, from +0.1 up.", "Without a U, the gap in r²SCAN of a compound with moments on an open d shell can be several times too narrow."]}}